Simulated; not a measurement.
{"series": "On fluorinated β-Ga₂O₃(010), with 11.6 F per nm², a reagent hands one NMe₂ to one Ga atom, and leaves with one of the surface's halogen atoms", "what_changes": "the reagent", "about": "These values are gathered from the members' own records, and the series may have further members that aren't given here. A pair of members is compared in the methods that have both. The methods disagree on it if two put it in opposite orders, each by more than any stated margin, and it's otherwise too close to tell if one is within that margin. Signs are counted likewise. A percentage is null where the mean size is within the margin. Agreement between methods doesn't show that they're right.", "quantities": [{"quantity": "the barrier from the lowest earlier minimum on the surface to the saddle, in eV", "methods_and_checks": ["A model of a step in thermal atomic layer etching. Materials and reagents are varied systematically, so this pair needn't be a known or workable etch. A star marks what is bound to the surface. Each gas is the one written molecule, though some would condense or form dimers, as those of Al and Ga do strongly. Plane-wave PAW DFT on slabs in the DFT code, with no zero-point terms. A learned potential proposed the structures, r²SCAN+rVV10 converged them, and any other method is a single point on those. This sort missed our check against the temperatures at which chlorosilanes begin to exchange Cl for F on fluoride powders, which tests only an order. Over 14 cases, the path's highest point over the free reagent in r²SCAN+rVV10 put 16 of 22 like pairs (73%) in the measured order, where the mark was 75% and chance gives 50%. No other reagent or sort of surface was tested. Si(CH₃)₄, which doesn't react, lay above SiCl₄ on 5 of the 5 fluorides that have both values, where the mark was 5 of 6. No single step's measured barrier was found. RPBE has no dispersion term, so can put a state that dispersion binds, as it does a large adsorbed molecule, far too high. The methods' agreement is therefore also counted without it. A search with twice the effort and another seed led DFT to a highest saddle or a product over 0.1 eV lower in 8 of 28 repeated cases (by up to 1.19 eV), and to another sort of outcome in 3. On bare oxides alone, it found a lower one in 4 of 7. "], "members": [{"member": "B(NMe₂)₃", "note": "F* + B(NMe₂)₃ → NMe₂* + BF(NMe₂)₂. NMe₂ is dimethylamide. B goes to a terminal F that isn't bonded to that Ga atom. The B–F bond forms before the path's start. A rough scan in DFT drew that bond out to 2.55 Å, where the N was still on the Ga, and the energy had reached the saddle's and was still rising. So the way into that adduct is unknown. In r²SCAN+rVV10 this path's own products lie 0.2 eV above the saddle. No path was converged up to one of its minima, so a higher saddle may lie there. It's on the prepared surface, which can rebuild to a lower form. Its own record lists a doubt.", "r²SCAN+rVV10": 0.65, "HSE06-D3(BJ)": 0.73, "rev-vdW-DF2": 0.64, "RPBE": 0.74}, {"member": "Ga(NMe₂)₃", "note": "F* + Ga(NMe₂)₃ → NMe₂* + GaF(NMe₂)₂. NMe₂ is dimethylamide. Ga goes to a bridging F of the same Ga atom. The Ga–F bond is already made at the path's start, and its forming may have a barrier. In r²SCAN+rVV10 this path's own products lie 1.2 eV above the saddle. No path was converged up to one of its minima, so a higher saddle may lie there. It's on the prepared surface, which can rebuild to a lower form. Its own record lists a doubt.", "r²SCAN+rVV10": 1.48, "HSE06-D3(BJ)": 1.53, "rev-vdW-DF2": 1.43, "RPBE": 1.43}, {"member": "Si(CH₃)₃(NMe₂)", "note": "F* + Si(CH₃)₃(NMe₂) → NMe₂* + SiF(CH₃)₃. NMe₂ is dimethylamide. Si goes to a bridging F of the same Ga atom. It's on the prepared surface, which can rebuild to a lower form. Its own record lists a doubt.", "r²SCAN+rVV10": 1.03, "HSE06-D3(BJ)": 0.97, "rev-vdW-DF2": 1.03, "RPBE": 1.08}, {"member": "Ti(NMe₂)₄", "note": "F* + Ti(NMe₂)₄ → NMe₂* + TiF(NMe₂)₃. NMe₂ is dimethylamide. Ti goes to a bridging F of the same Ga atom. The Ti–F bond is already made at the path's start, and its forming may have a barrier. In r²SCAN+rVV10 this path's own products lie 0.4 eV above the saddle. No path was converged up to one of its minima, so a higher saddle may lie there. It's on the prepared surface, which can rebuild to a lower form. Its saddle is very loose, or another motion's."}], "agreement": {"margin": 0.03, "all methods but RPBE": {"on_each_member's_sign": {"agree": 3, "disagree": 0}, "on_each_pair's_order": {"agree": 3, "disagree": 0}}, "all methods": {"on_each_member's_sign": {"agree": 3, "disagree": 0}, "on_each_pair's_order": {"agree": 3, "disagree": 0}}, "HSE06-D3(BJ) against r²SCAN+rVV10": {"on_each_member's_sign": {"agree": 3, "disagree": 0}, "on_each_pair's_order": {"agree": 3, "disagree": 0}, "mean_difference": 0.0233, "mean_absolute_difference_as_percent_of_the_mean_size": 6.0, "mean_absolute_difference_in_changes_between_members_as_percent_of_their_mean_size": 16.9}, "rev-vdW-DF2 against r²SCAN+rVV10": {"on_each_member's_sign": {"agree": 3, "disagree": 0}, "on_each_pair's_order": {"agree": 3, "disagree": 0}, "mean_difference": -0.02, "mean_absolute_difference_as_percent_of_the_mean_size": 1.9, "mean_absolute_difference_in_changes_between_members_as_percent_of_their_mean_size": 6.0}, "RPBE against r²SCAN+rVV10": {"on_each_member's_sign": {"agree": 3, "disagree": 0}, "on_each_pair's_order": {"agree": 3, "disagree": 0}, "mean_difference": 0.03, "mean_absolute_difference_as_percent_of_the_mean_size": 6.0, "mean_absolute_difference_in_changes_between_members_as_percent_of_their_mean_size": 16.9}}}, {"quantity": "the largest rise on the whole way from the reactants to the products, any desorption included, in eV", "methods_and_checks": ["A model of a step in thermal atomic layer etching. Materials and reagents are varied systematically, so this pair needn't be a known or workable etch. A star marks what is bound to the surface. Each gas is the one written molecule, though some would condense or form dimers, as those of Al and Ga do strongly. Plane-wave PAW DFT on slabs in the DFT code, with no zero-point terms. A learned potential proposed the structures, r²SCAN+rVV10 converged them, and any other method is a single point on those. This sort missed our check against the temperatures at which chlorosilanes begin to exchange Cl for F on fluoride powders, which tests only an order. Over 14 cases, the path's highest point over the free reagent in r²SCAN+rVV10 put 16 of 22 like pairs (73%) in the measured order, where the mark was 75% and chance gives 50%. No other reagent or sort of surface was tested. Si(CH₃)₄, which doesn't react, lay above SiCl₄ on 5 of the 5 fluorides that have both values, where the mark was 5 of 6. No single step's measured barrier was found. RPBE has no dispersion term, so can put a state that dispersion binds, as it does a large adsorbed molecule, far too high. The methods' agreement is therefore also counted without it. A search with twice the effort and another seed led DFT to a highest saddle or a product over 0.1 eV lower in 8 of 28 repeated cases (by up to 1.19 eV), and to another sort of outcome in 3. On bare oxides alone, it found a lower one in 4 of 7. "], "members": [{"member": "B(NMe₂)₃", "note": "F* + B(NMe₂)₃ → NMe₂* + BF(NMe₂)₂. NMe₂ is dimethylamide. B goes to a terminal F that isn't bonded to that Ga atom. The B–F bond forms before the path's start. A rough scan in DFT drew that bond out to 2.55 Å, where the N was still on the Ga, and the energy had reached the saddle's and was still rising. So the way into that adduct is unknown. In r²SCAN+rVV10 this path's own products lie 0.2 eV above the saddle. No path was converged up to one of its minima, so a higher saddle may lie there. It's on the prepared surface, which can rebuild to a lower form. In r²SCAN+rVV10 it is the leaving molecule's desorption (with any later settling of the surface), after the exchange, from the most strongly bound state that a separate search found, into which no path was calculated. Along the path alone it's 0.87 eV. Its own record lists a doubt. ", "HSE06-D3(BJ)": 0.95, "rev-vdW-DF2": 0.82, "RPBE": 1.4}, {"member": "Ga(NMe₂)₃", "note": "F* + Ga(NMe₂)₃ → NMe₂* + GaF(NMe₂)₂. NMe₂ is dimethylamide. Ga goes to a bridging F of the same Ga atom. The Ga–F bond is already made at the path's start, and its forming may have a barrier. In r²SCAN+rVV10 this path's own products lie 1.2 eV above the saddle. No path was converged up to one of its minima, so a higher saddle may lie there. It's on the prepared surface, which can rebuild to a lower form. In r²SCAN+rVV10 it is the leaving molecule's desorption (with any later settling of the surface), after the exchange, from the most strongly bound state that was found, into which no path was calculated. Along the path alone it's 2.71 eV. Its own record lists a doubt. ", "HSE06-D3(BJ)": 2.81, "rev-vdW-DF2": 2.47, "RPBE": 1.43}, {"member": "Si(CH₃)₃(NMe₂)", "note": "F* + Si(CH₃)₃(NMe₂) → NMe₂* + SiF(CH₃)₃. NMe₂ is dimethylamide. Si goes to a bridging F of the same Ga atom. A rearrangement probably hides the desorption's cost, so it may be far too low. It's on the prepared surface, which can rebuild to a lower form. Its own record lists a doubt.", "r²SCAN+rVV10": 1.03, "HSE06-D3(BJ)": 0.97, "rev-vdW-DF2": 1.03, "RPBE": 1.08}, {"member": "Ti(NMe₂)₄", "note": "F* + Ti(NMe₂)₄ → NMe₂* + TiF(NMe₂)₃. NMe₂ is dimethylamide. Ti goes to a bridging F of the same Ga atom. The Ti–F bond is already made at the path's start, and its forming may have a barrier. In r²SCAN+rVV10 this path's own products lie 0.4 eV above the saddle. No path was converged up to one of its minima, so a higher saddle may lie there. Its saddle is very loose, or another motion's. It's on the prepared surface, which can rebuild to a lower form. In r²SCAN+rVV10 it is the leaving molecule's desorption (with any later settling of the surface), after the exchange, from the most strongly bound state that was found, into which no path was calculated. Along the path alone it's 1.94 eV. Its own record lists a doubt. ", "HSE06-D3(BJ)": 2.79, "rev-vdW-DF2": 2.4, "RPBE": 0.38}]}, {"quantity": "the saddle's energy from the gas, in eV", "methods_and_checks": ["A model of a step in thermal atomic layer etching. Materials and reagents are varied systematically, so this pair needn't be a known or workable etch. A star marks what is bound to the surface. Each gas is the one written molecule, though some would condense or form dimers, as those of Al and Ga do strongly. Plane-wave PAW DFT on slabs in the DFT code, with no zero-point terms. A learned potential proposed the structures, r²SCAN+rVV10 converged them, and any other method is a single point on those. This sort missed our check against the temperatures at which chlorosilanes begin to exchange Cl for F on fluoride powders, which tests only an order. Over 14 cases, the path's highest point over the free reagent in r²SCAN+rVV10 put 16 of 22 like pairs (73%) in the measured order, where the mark was 75% and chance gives 50%. No other reagent or sort of surface was tested. Si(CH₃)₄, which doesn't react, lay above SiCl₄ on 5 of the 5 fluorides that have both values, where the mark was 5 of 6. No single step's measured barrier was found. RPBE has no dispersion term, so can put a state that dispersion binds, as it does a large adsorbed molecule, far too high. The methods' agreement is therefore also counted without it. A search with twice the effort and another seed led DFT to a highest saddle or a product over 0.1 eV lower in 8 of 28 repeated cases (by up to 1.19 eV), and to another sort of outcome in 3. On bare oxides alone, it found a lower one in 4 of 7. "], "members": [{"member": "B(NMe₂)₃", "note": "F* + B(NMe₂)₃ → NMe₂* + BF(NMe₂)₂. NMe₂ is dimethylamide. B goes to a terminal F that isn't bonded to that Ga atom. The B–F bond forms before the path's start. A rough scan in DFT drew that bond out to 2.55 Å, where the N was still on the Ga, and the energy had reached the saddle's and was still rising. So the way into that adduct is unknown. In r²SCAN+rVV10 this path's own products lie 0.2 eV above the saddle. No path was converged up to one of its minima, so a higher saddle may lie there. It's on the prepared surface, which can rebuild to a lower form. Its own record lists a doubt.", "r²SCAN+rVV10": -0.73, "HSE06-D3(BJ)": -0.49, "rev-vdW-DF2": -0.41, "RPBE": 1.4}, {"member": "Ga(NMe₂)₃", "note": "F* + Ga(NMe₂)₃ → NMe₂* + GaF(NMe₂)₂. NMe₂ is dimethylamide. Ga goes to a bridging F of the same Ga atom. The Ga–F bond is already made at the path's start, and its forming may have a barrier. In r²SCAN+rVV10 this path's own products lie 1.2 eV above the saddle. No path was converged up to one of its minima, so a higher saddle may lie there. It's on the prepared surface, which can rebuild to a lower form. Its own record lists a doubt.", "r²SCAN+rVV10": -2.45, "HSE06-D3(BJ)": -2.17, "rev-vdW-DF2": -1.93, "RPBE": 0.25}, {"member": "Si(CH₃)₃(NMe₂)", "note": "F* + Si(CH₃)₃(NMe₂) → NMe₂* + SiF(CH₃)₃. NMe₂ is dimethylamide. Si goes to a bridging F of the same Ga atom. It's on the prepared surface, which can rebuild to a lower form. Its own record lists a doubt.", "r²SCAN+rVV10": -0.82, "HSE06-D3(BJ)": -0.73, "rev-vdW-DF2": -0.52, "RPBE": 1.02}, {"member": "Ti(NMe₂)₄", "note": "F* + Ti(NMe₂)₄ → NMe₂* + TiF(NMe₂)₃. NMe₂ is dimethylamide. Ti goes to a bridging F of the same Ga atom. The Ti–F bond is already made at the path's start, and its forming may have a barrier. In r²SCAN+rVV10 this path's own products lie 0.4 eV above the saddle. No path was converged up to one of its minima, so a higher saddle may lie there. It's on the prepared surface, which can rebuild to a lower form. Its saddle is very loose, or another motion's."}], "agreement": {"margin": 0.03, "all methods but RPBE": {"on_each_member's_sign": {"agree": 3, "disagree": 0}, "on_each_pair's_order": {"agree": 3, "disagree": 0}}, "all methods": {"on_each_member's_sign": {"agree": 0, "disagree": 3}, "on_each_pair's_order": {"agree": 3, "disagree": 0}}, "HSE06-D3(BJ) against r²SCAN+rVV10": {"on_each_member's_sign": {"agree": 3, "disagree": 0}, "on_each_pair's_order": {"agree": 3, "disagree": 0}, "mean_difference": 0.203, "mean_absolute_difference_as_percent_of_the_mean_size": 15.3, "mean_absolute_difference_in_changes_between_members_as_percent_of_their_mean_size": 11.0}, "rev-vdW-DF2 against r²SCAN+rVV10": {"on_each_member's_sign": {"agree": 3, "disagree": 0}, "on_each_pair's_order": {"agree": 3, "disagree": 0}, "mean_difference": 0.38, "mean_absolute_difference_as_percent_of_the_mean_size": 28.5, "mean_absolute_difference_in_changes_between_members_as_percent_of_their_mean_size": 12.8}, "RPBE against r²SCAN+rVV10": {"on_each_member's_sign": {"agree": 0, "disagree": 3}, "on_each_pair's_order": {"agree": 3, "disagree": 0}, "mean_difference": 2.22, "mean_absolute_difference_as_percent_of_the_mean_size": 166.8, "mean_absolute_difference_in_changes_between_members_as_percent_of_their_mean_size": 50.0}}}, {"quantity": "the adsorption energy, in eV", "methods_and_checks": ["A model of a step in thermal atomic layer etching. Materials and reagents are varied systematically, so this pair needn't be a known or workable etch. A star marks what is bound to the surface. Each gas is the one written molecule, though some would condense or form dimers, as those of Al and Ga do strongly. Plane-wave PAW DFT on slabs in the DFT code, with no zero-point terms. A learned potential proposed the structures, r²SCAN+rVV10 converged them, and any other method is a single point on those. This sort missed our check against the temperatures at which chlorosilanes begin to exchange Cl for F on fluoride powders, which tests only an order. Over 14 cases, the path's highest point over the free reagent in r²SCAN+rVV10 put 16 of 22 like pairs (73%) in the measured order, where the mark was 75% and chance gives 50%. No other reagent or sort of surface was tested. Si(CH₃)₄, which doesn't react, lay above SiCl₄ on 5 of the 5 fluorides that have both values, where the mark was 5 of 6. No single step's measured barrier was found. RPBE has no dispersion term, so can put a state that dispersion binds, as it does a large adsorbed molecule, far too high. The methods' agreement is therefore also counted without it. A search with twice the effort and another seed led DFT to a highest saddle or a product over 0.1 eV lower in 8 of 28 repeated cases (by up to 1.19 eV), and to another sort of outcome in 3. On bare oxides alone, it found a lower one in 4 of 7. "], "members": [{"member": "B(NMe₂)₃", "note": "F* + B(NMe₂)₃ → NMe₂* + BF(NMe₂)₂. NMe₂ is dimethylamide. It's on the prepared surface, which can rebuild to a lower form. Its own record lists a doubt.", "r²SCAN+rVV10": -1.38, "HSE06-D3(BJ)": -1.22, "rev-vdW-DF2": -1.05, "RPBE": 0.65}, {"member": "Ga(NMe₂)₃", "note": "F* + Ga(NMe₂)₃ → NMe₂* + GaF(NMe₂)₂. NMe₂ is dimethylamide. The gas is bound as an adduct, by its Ga to the surface's F. It's on the prepared surface, which can rebuild to a lower form. Its own record lists a doubt.", "r²SCAN+rVV10": -3.93, "HSE06-D3(BJ)": -3.7, "rev-vdW-DF2": -3.37, "RPBE": -1.18}, {"member": "Si(CH₃)₃(NMe₂)", "note": "F* + Si(CH₃)₃(NMe₂) → NMe₂* + SiF(CH₃)₃. NMe₂ is dimethylamide. It's on the prepared surface, which can rebuild to a lower form. Its own record lists a doubt.", "r²SCAN+rVV10": -1.85, "HSE06-D3(BJ)": -1.71, "rev-vdW-DF2": -1.55, "RPBE": -0.05}, {"member": "Ti(NMe₂)₄", "note": "F* + Ti(NMe₂)₄ → NMe₂* + TiF(NMe₂)₃. NMe₂ is dimethylamide. The gas is bound as an adduct, by its Ti to the surface's F. It's on the prepared surface, which can rebuild to a lower form. Its own record lists a doubt.", "r²SCAN+rVV10": -3.68, "HSE06-D3(BJ)": -3.42, "rev-vdW-DF2": -3.04, "RPBE": -0.28}], "agreement": {"margin": 0.03, "all methods but RPBE": {"on_each_member's_sign": {"agree": 4, "disagree": 0}, "on_each_pair's_order": {"agree": 6, "disagree": 0}}, "all methods": {"on_each_member's_sign": {"agree": 3, "disagree": 1}, "on_each_pair's_order": {"agree": 6, "disagree": 0}}, "HSE06-D3(BJ) against r²SCAN+rVV10": {"on_each_member's_sign": {"agree": 4, "disagree": 0}, "on_each_pair's_order": {"agree": 6, "disagree": 0}, "mean_difference": 0.198, "mean_absolute_difference_as_percent_of_the_mean_size": 7.3, "mean_absolute_difference_in_changes_between_members_as_percent_of_their_mean_size": 4.5}, "rev-vdW-DF2 against r²SCAN+rVV10": {"on_each_member's_sign": {"agree": 4, "disagree": 0}, "on_each_pair's_order": {"agree": 6, "disagree": 0}, "mean_difference": 0.458, "mean_absolute_difference_as_percent_of_the_mean_size": 16.9, "mean_absolute_difference_in_changes_between_members_as_percent_of_their_mean_size": 13.2}, "RPBE against r²SCAN+rVV10": {"on_each_member's_sign": {"agree": 3, "disagree": 1}, "on_each_pair's_order": {"agree": 6, "disagree": 0}, "mean_difference": 2.5, "mean_absolute_difference_as_percent_of_the_mean_size": 92.1, "mean_absolute_difference_in_changes_between_members_as_percent_of_their_mean_size": 58.2}}}, {"quantity": "the reaction energy, in eV", "methods_and_checks": ["A model of a step in thermal atomic layer etching. Materials and reagents are varied systematically, so this pair needn't be a known or workable etch. A star marks what is bound to the surface. Each gas is the one written molecule, though some would condense or form dimers, as those of Al and Ga do strongly. Plane-wave PAW DFT on slabs in the DFT code, with no zero-point terms. A learned potential proposed the structures, r²SCAN+rVV10 converged them, and any other method is a single point on those. This sort missed our check against the temperatures at which chlorosilanes begin to exchange Cl for F on fluoride powders, which tests only an order. Over 14 cases, the path's highest point over the free reagent in r²SCAN+rVV10 put 16 of 22 like pairs (73%) in the measured order, where the mark was 75% and chance gives 50%. No other reagent or sort of surface was tested. Si(CH₃)₄, which doesn't react, lay above SiCl₄ on 5 of the 5 fluorides that have both values, where the mark was 5 of 6. No single step's measured barrier was found. RPBE has no dispersion term, so can put a state that dispersion binds, as it does a large adsorbed molecule, far too high. The methods' agreement is therefore also counted without it. A search with twice the effort and another seed led DFT to a highest saddle or a product over 0.1 eV lower in 8 of 28 repeated cases (by up to 1.19 eV), and to another sort of outcome in 3. On bare oxides alone, it found a lower one in 4 of 7. "], "members": [{"member": "B(NMe₂)₃", "note": "F* + B(NMe₂)₃ → NMe₂* + BF(NMe₂)₂. NMe₂ is dimethylamide. It's on the prepared surface, which can rebuild to a lower form. The surface after is in the lowest form that was found with the ligand on that atom, and not the path's own. Its own record lists a doubt.", "r²SCAN+rVV10": -1.19, "rev-vdW-DF2": -1.18, "RPBE": -0.87, "HSE06-D3(BJ)": -1.23, "ωB97M-V": -1.22}, {"member": "Ga(NMe₂)₃", "note": "F* + Ga(NMe₂)₃ → NMe₂* + GaF(NMe₂)₂. NMe₂ is dimethylamide. It's on the prepared surface, which can rebuild to a lower form. Its own record lists a doubt.", "r²SCAN+rVV10": -1.21, "HSE06-D3(BJ)": -1.25, "rev-vdW-DF2": -1.26, "RPBE": -0.89}, {"member": "Si(CH₃)₃(NMe₂)", "note": "F* + Si(CH₃)₃(NMe₂) → NMe₂* + SiF(CH₃)₃. NMe₂ is dimethylamide. It's on the prepared surface, which can rebuild to a lower form. Its own record lists a doubt.", "r²SCAN+rVV10": -1.55, "HSE06-D3(BJ)": -1.53, "rev-vdW-DF2": -1.56}, {"member": "Ti(NMe₂)₄", "note": "F* + Ti(NMe₂)₄ → NMe₂* + TiF(NMe₂)₃. NMe₂ is dimethylamide. It's on the prepared surface, which can rebuild to a lower form. Its own record lists a doubt.", "r²SCAN+rVV10": -1.74, "HSE06-D3(BJ)": -1.71, "rev-vdW-DF2": -1.77, "RPBE": -1.37}]}]}